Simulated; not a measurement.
{"formula": "Cu2CdSiSe2S2", "space_group": "C2", "property": "electronic permittivity and Born charges", "method": {"name": "HSE06 perturbation theory, with the ions held, on the structure from r²SCAN", "program": "dft", "known_error": "In our tests of HSE06 on 19 crystals without moments, the electronic permittivity was typically 2% from the measured one, and at worst 35% too low."}, "notes": ["Those differ slightly, which adds to the error of any difference between the runs, and can by itself fail a check.", "The indices and the reflectance, at normal incidence, hold well below the gap and above the vibrations, and the polarisability is by Clausius and Mossotti's relation. A single permittivity is a mean over directions, and the single index and the reflectance follow from the mean electronic permittivity. The principal indices are listed lowest first, and the birefringence is their spread.", "Tensors have x along a and y in the plane of a and b, and a Born tensor is that of the atom at its site's listed position, with a row for each direction of the field.", "The structure's stability wasn't tested in HSE06.", "The remaining notes are on the crystal's structure and ground state.", "r²SCAN puts Cu's and Ag's filled d levels too high, so such a compound's gap is typically 0.6 to 1.1 eV too narrow, and can close."], "caution": "Some of these results are doubtful; see the notes after them.", "structure": {"cell": {"a": 11.878, "b": 5.59, "c": 5.598, "beta": 117.18}, "sites": [["Cu", "4c", 0.2504, 0, 0.2791], ["Cd", "2a", 0, 0.4972, 0], ["Si", "2b", 0, 0.018, 0.5], ["Se", "4c", 0.1342, 0.7866, 0.8546], ["S", "4c", 0.1269, 0.2277, 0.4059]], "relaxed_in": "r²SCAN", "starting_structure": "a calculated one from the Open Quantum Materials Database"}, "values": {"electronic_permittivity": 6.62, "refractive_index": 2.57, "principal_refractive_indices": [2.552, 2.575, 2.59], "birefringence": 0.038, "reflectance_below_the_gap": 0.194, "electronic_polarisability_Å3_per_formula_unit": 25.7, "electronic_permittivity_tensor": [[6.53, 0, 0.05], [0, 6.63, 0], [0.05, 0, 6.69]], "born_charges_e": [{"site": "Cu", "mean": 0.85, "tensor": [[0.81, 0.17, 0.01], [0.05, 0.84, 0.11], [0, -0.01, 0.9]]}, {"site": "Cd", "mean": 2.37, "tensor": [[2.05, 0, -0.3], [0, 2.63, 0], [-0.36, 0, 2.43]]}, {"site": "Si", "mean": 2.8, "tensor": [[2.89, 0, 0.05], [0, 2.72, 0], [0.1, 0, 2.79]]}, {"site": "Se", "mean": -1.6, "tensor": [[-1.37, -0.16, -0.04], [-0.12, -1.62, 0.54], [-0.05, 0.57, -1.83]]}, {"site": "S", "mean": -1.83, "tensor": [[-1.91, -0.52, 0.15], [-0.57, -1.89, 0.55], [0.18, 0.49, -1.68]]}]}, "ground_state": {"method": "r²SCAN", "program": "dft", "energy_above_hull_meV_per_atom": 12, "magnetic_order": "none"}, "notes_on_the_results": {"notes": ["The field's k-mesh was a little too coarse. So HSE06's response is corrected by two thirds of the change that r²SCAN shows from that mesh to a converged one, since HSE06's electronic permittivity changed by about that share in our tests. Uncorrected, the mean electronic permittivity is 6.58.", "Where the gap without exact exchange is narrow or closed, as it is here, HSE06's electronic permittivity can be far off."]}, "run_times": {"this_property": ["HSE06 single point (8 atoms, 48 k-points): 31 s on 16 vCPUs (AMD EPYC).", "HSE06 DFPT permittivity and Born charges with their ground state (8 atoms, 48 k-points): 13 min on 16 vCPUs (AMD EPYC).", "HSE06 DFPT permittivity and Born charges with their ground state (8 atoms, 240 k-points): 37 min on 32 vCPUs (AMD EPYC).", "r²SCAN DFPT permittivity and Born charges with their ground state, 2 runs (8 atoms): 59 s (48 k-points) and 4.1 min (240 k-points) on 16 vCPUs (AMD EPYC).", "r²SCAN DFPT permittivity and Born charges with their ground state (8 atoms, 128 k-points, 726-point k-mesh for the density and further k-points of its own for the field's response): 2.1 min on 16 vCPUs (AMD EPYC).", "Together these used 25 vCPU-hours."]}}